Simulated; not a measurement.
{"formula": "CsRb5Br6", "space_group": "C2/m", "property": "refractive index and optical absorption", "method": {"name": "r²SCAN+rVV10 by independent particles, moved to HSE06's gap, without excitons, local fields, phonons or spin–orbit coupling", "program": "dft", "known_error": "In our tests on 54 crystals with direct gaps over 1.2 eV, it missed the refractive index measured below the gap by 3% on average, while Abbe numbers were about a quarter too high, and absorption near the edge was often only half the measured."}, "notes": ["The onsets rest on HSE06's gap, which is too narrow in such halides, and leave out excitons, which lower a real edge and so take back part of that error. In our tests on five, that gap lay from 1.5 eV under the measured edge of absorption to 0.3 above it.", "The remaining notes are on the crystal's structure and ground state.", "The gap of a halide in r²SCAN+rVV10 is typically 25 to 35% too narrow, by our tests."], "caution": "Some of these results are doubtful; see the notes after them.", "structure": {"cell": {"a": 8.469, "b": 14.663, "c": 8.463, "beta": 109.5}, "sites": [["Cs", "2a", 0, 0, 0], ["Rb", "2d", 0, 0.5, 0.5], ["Rb", "4g", 0, 0.3327, 0], ["Rb", "4h", 0, 0.1642, 0.5], ["Br", "4i", 0.2582, 0, 0.7458], ["Br", "8j", 0.2432, 0.3286, 0.7443]], "relaxed_in": "r²SCAN+rVV10", "starting_structure": "a calculated one from the Alexandria database"}, "values": {"refractive_index_at_long_wavelengths": 1.6, "electronic_permittivity": 2.57, "refractive_index_at_589_nm": 1.63, "birefringence_at_long_wavelengths": 0.0, "birefringence_at_589_nm": 0.0, "abbe_number": 38, "onset_of_direct_absorption_at_1_per_μm_eV": 5.53, "onset_above_band_gap_eV": 0.02, "onset_of_direct_absorption_at_10_per_μm_eV": 6.33, "direct_absorption_at_589_nm_per_μm": 0, "efficiency_of_an_ideal_solar_cell_0.5_μm_thick_by_direct_absorption_percent": 0.0}, "ground_state": {"method": "r²SCAN+rVV10", "program": "dft", "energy_above_hull_meV_per_atom": 13, "magnetic_order": "none"}, "notes_on_the_results": {"notes": ["Every transition is moved up by 0.68 eV, which makes the least direct gap 5.52 eV, as in HSE06. That is also its band gap.", "The transition across r²SCAN+rVV10's least direct gap, at Γ, is allowed: its Kane energy 2|p|²/m is 6.70 eV, as a mean over polarisations. That is summed over the 3 transitions within about 0.03 eV of the lowest.", "The polarisations' onsets lie close together: their spread, from where one reaches 1 per μm to where all do, is 0.01 eV.", "Up to 13 eV, the mean ε₂, smoothed by 0.1 eV, has peaks of 4.0 at 8.2 eV and 3.7 at 10.6 eV.", "Spin–orbit coupling, which is left out, narrows the least direct gap by 0.17 eV, and may move the onsets by as much."]}, "run_times": {"this_property": ["HSE06 single point with band energies (12 atoms, 18 k-points, bands at 4 k-points): 9 s on 16 vCPUs (AMD EPYC).", "r²SCAN+rVV10 single point with independent-particle optics (12 atoms, 36 k-points, 131 bands, k·p interpolation between the k-points): 2.4 min on 4 vCPUs (Intel Xeon).", "r²SCAN+rVV10 single point with independent-particle optics (12 atoms, 36 k-points, 1 k-point for the optics, 44 empty bands): 48 s on 4 vCPUs (Intel Xeon).", "Together these used 15 vCPU-minutes."]}}